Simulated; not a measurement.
{"material": "amorphous Fe₆₇P₁₈Si₁₀Ni₅", "nominal_atomic_percent": {"Fe": 67.0, "Ni": 5.0, "P": 18.0, "Si": 10.0}, "how_its_cells_were_made": "The learned potential PET-OMat-S 1.0 cooled 4 melts of about 100 atoms (starting temperature 1600 to 1900 K) at 17 to 20 K/ps, with its pressure corrected to DFT's, to 45% of their starting temperature, and then to 300 K in a few ps. VASP, in r²SCAN at one k-point, with collinear spin from a ferromagnetic start, then relaxed each glass's atoms and volume at 0 K. So fast a quench leaves more disorder than a real glass has, and the composition may really crystallise or unmix.", "cell": "Number 3 of 4. One cell's values scatter about the glass's.", "atoms_in_the_cell": {"Fe": 67, "Ni": 5, "P": 18, "Si": 10}, "structure": {"method": "A learned potential's quench, relaxed in r²SCAN by VASP.", "cubic_cell_side_angstrom": 10.532, "positions_angstrom": {"Fe": [[0.42, 3.43, 0.88], [0.79, 3.35, 6.08], [7.28, 7.77, 9.27], [2.78, 2.39, 4.52], [1.81, 1.6, 1.67], [8.46, 0.26, 6.78], [9.82, 0.49, 9.05], [1.11, 6.07, 6.58], [0.58, 2.9, 3.4], [6.11, 2.99, 9.8], [5.95, 0.44, 1.02], [6.3, 6.37, 2.82], [5.14, 4.23, 7.71], [9.81, 7.89, 9.98], [6.64, 4.06, 3.73], [10.3, 3.04, 8.95], [9.33, 6.93, 7.75], [7.1, 1.86, 5.06], [4.49, 0.53, 9.21], [0.92, 9.72, 0.07], [4.9, 8.85, 2.13], [7.86, 8.32, 6.34], [3.21, 4.58, 6.19], [5.72, 7.12, 0.66], [9.89, 5.93, 1.48], [3.34, 1.9, 7.14], [9.83, 8.82, 1.74], [4.98, 4.53, 1.36], [4.57, 0.77, 5.27], [4.24, 2.17, 0.7], [7.9, 4.23, 8.6], [2.05, 0.05, 6.01], [10.5, 1.03, 5.23], [1.99, 3.78, 8.12], [1.4, 6.95, 0.4], [8.08, 9.74, 0.02], [8.88, 7.6, 3.51], [3.45, 9.14, 4.45], [6.53, 8.26, 4.33], [5.06, 8.37, 6.24], [6.3, 9.61, 7.95], [8.46, 2.34, 0.14], [0.11, 9.37, 6.89], [8.93, 3.4, 2.23], [6.07, 0.15, 3.46], [2.17, 9.18, 2.12], [9.0, 3.67, 4.74], [2.35, 6.89, 4.5], [8.22, 0.72, 1.91], [2.5, 4.06, 10.53], [7.36, 4.82, 0.95], [0.65, 8.88, 4.43], [6.03, 1.84, 7.38], [2.57, 6.1, 8.52], [8.98, 2.53, 6.88], [0.32, 5.53, 9.19], [3.81, 0.48, 2.66], [10.42, 5.66, 4.19], [5.51, 5.66, 5.37], [2.1, 10.15, 8.53], [8.59, 10.0, 4.25], [6.71, 6.34, 7.37], [4.98, 2.42, 3.22], [1.81, 1.71, 9.71], [3.3, 8.46, 10.46], [4.04, 4.83, 3.71], [2.57, 8.21, 6.8]], "Ni": [[8.04, 5.98, 5.28], [4.86, 7.29, 8.83], [3.38, 6.86, 2.11], [1.65, 5.09, 2.36], [0.03, 0.32, 2.72]], "P": [[8.4, 5.41, 3.13], [3.04, 3.38, 2.21], [1.86, 0.35, 3.83], [3.94, 2.85, 9.1], [3.98, 10.11, 7.23], [4.55, 7.22, 3.95], [10.27, 1.13, 0.64], [7.9, 1.72, 8.65], [1.25, 7.93, 8.77], [1.79, 4.63, 4.54], [6.59, 10.17, 5.65], [9.87, 7.42, 5.57], [3.12, 0.13, 0.44], [5.6, 9.17, 10.15], [9.02, 1.7, 3.72], [9.26, 4.52, 10.43], [4.17, 6.43, 7.0], [8.72, 9.15, 8.34]], "Si": [[0.8, 1.41, 7.48], [9.61, 4.77, 6.93], [7.34, 9.06, 2.27], [4.93, 3.15, 5.48], [0.87, 7.26, 2.67], [6.11, 5.46, 9.59], [6.63, 2.64, 1.64], [7.15, 4.05, 6.28], [8.07, 7.19, 0.92], [3.7, 6.09, 0.02]]}}, "density": {"method": "The volume that VASP's r²SCAN gave after the learned potential's quench.", "known_error": "Against 31 measured amorphous metals it was 3% high on average, and its root-mean-square error in a change was 9%.", "g_per_cm3": 6.93}}